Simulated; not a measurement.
{"material": "TiSe on β-Ga₂O₃(001)", "family": "contacts to zinc oxide and gallium oxide", "design": {"semiconductor": "beta-Ga2O3", "face": "(001)", "contact": "TiSe"}, "name": "TiSe on β-Ga₂O₃(001)", "semiconductor": "beta-Ga2O3", "semiconductor_face": "(001)", "contact": "TiSe", "contact_structure": "relaxed from COD 1538229", "contact_space_group": "Pnma", "spin": "none, so any magnetic order is left out", "terminating_element": null, "segregated_element": null, "method": "Periodic cells of alternating semiconductor and contact, each with two interfaces and its own orientation of the contact, which takes the strain. The learned potential PET-MAD chose each cell's endings and arrangement. The DFT code then relaxed all but the semiconductor's middle in r²SCAN (PAW, 480 eV). A barrier joins r²SCAN's Fermi level to the bulk's HSE06 band edges through the electrostatic potential in that middle. It and the interface energy are means of the cell's two interfaces. The interface energy is against the bulk semiconductor and the strained contact, whose strain energy is the learned potential's, at the chemical potentials given, which are in the middle of any range that is left free, and against the pure element for any added atoms. That with no reservoir has each cell at the potentials that favour it least, of those that the two crystals allow. A relaxation has settled once its forces are under 0.12 eV/Å and the next step promises under 0.03 eV, or once they are under 0.35 eV/Å and two steps have gained under 0.03 eV.", "check_against_measurements": {"summary": "This method failed its comparison with measurements on such contacts. Against published electron barriers of 28 contacts on ZnO and β-Ga₂O₃, it was 0.57 eV off (root mean square), and 0.28 eV too low on average. The difference between two contacts was 0.75 eV off, which is worse than the 0.25 eV of predicting none, as it makes barriers vary with the metal far more than measured ones do. Compounds and interface energies are unchecked. That comparison came before the search was made to favour stoichiometric faces, and a rerun of most of its cases was still worse than predicting none. The calculated gaps of ZnO and β-Ga₂O₃ are only 2.50 and 4.19 eV, against a measured 3.35 (as quoted in Allen's thesis, University of Canterbury, 2008) and 4.88 (as quoted by Mock et al., Physical Review B 96, 245205, 2017), so hole barriers are probably too low. So these values are this method's, and aren't known to be a real contact's.", "properties": {}}, "notes": ["every interface is clean and at 0 K; the search lets the outer 3 to 4 Å of each crystal mix, which for a reactive metal can take up most or all of the contact, as that may be only 11 Å thick", "the search is short and can miss the lowest arrangement, and the barriers have no image lowering or band bending", "the k-mesh is shifted to leave out the zone's centre, so states at a band's very edge aren't sampled; a negative barrier means that the Fermi level lies in the band, and its size is rough", "in choosing the cells, any more or less O than a stoichiometric face has was priced at whichever end of the semiconductor's range of chemical potentials favours it least"], "caution": "Some of these results are doubtful; see the notes after them.", "electron_barrier_eV": -0.1, "hole_barrier_eV": 4.29, "hse06_band_gap_eV": 4.19, "interface_energy_J_per_m2": -1.86, "interface_energy_with_no_reservoir_J_per_m2": -0.04, "values_are": "means over the cells", "cells_without_a_result": 0, "barrier_standard_error_eV": 0.27, "barrier_standard_error_is": "from the 0.27 eV by which such a contact's cells usually scatter", "chemical_potentials_against_the_elements_eV": {"Ga": -2.61, "O": -1.74, "Ti": -1.27, "Se": -1.27}, "cells": [{"contact_face": "(010)", "contact_strains_percent": [-1.8, -5.9], "area_angstrom2": 74.5, "formula": "Ga64O105Se33Ti32", "electron_barrier_eV": -0.1, "hole_barrier_eV": 4.29, "interface_energy_J_per_m2": -1.86, "rough_electron_barriers_at_the_semiconductors_upper_and_lower_faces_from_the_field_in_its_middle_eV": [-0.21, 0.0], "k_mesh": [4, 2, 1], "largest_force_eV_per_angstrom": 0.1, "relaxation_settled": true, "thickest_mixed_layer_angstrom": 1.1, "contact_atoms": 65, "contact_atoms_over_3.6_angstrom_from_the_semiconductors": 46, "structure_from_the_learned_potential": {"lattice_angstrom": [[-6.077, 0.0, 0.0], [0.0, -12.256, 0.0], [2.365, 0.302, 41.348]], "species": ["Ti", "Se", "Ti", "Ti", "Se", "Se", "Se", "Ti", "Se", "Se", "Se", "Se", "Se", "Ti", "Ti", "Ti", "Ti", "O", "O", "O", "O", "O", "O", "O", "O", "Ga", "Ga", "Ga", "O", "O", "Ga", "O", "O", "Ga", "Ga", "Ga", "Ga", "O", "O", "O", "O", "O", "O", "O", "O", "Ga", "Ga", "Ga", "Ga", "O", "O", "O", "O", "Ga", "Ga", "Ga", "Ga", "O", "O", "O", "O", "O", "O", "O", "O", "Ga", "Ga", "Ga", "Ga", "O", "O", "O", "O", "Ga", "Ga", "Ga", "Ga", "O", "O", "O", "O", "O", "O", "O", "O", "Ga", "Ga", "Ga", "Ga", "O", "O", "O", "O", "Ga", "Ga", "Ga", "Ga", "O", "O", "O", "O", "O", "O", "O", "O", "Ga", "Ga", "Ga", "Ga", "O", "O", "O", "O", "Ga", "Ga", "Ga", "Ga", "O", "O", "O", "O", "O", "O", "O", "O", "Ga", "Ga", "Ga", "Ga", "O", "O", "O", "O", "Ga", "Ga", "Ga", "Ga", "O", "O", "O", "O", "O", "O", "O", "O", "Ga", "Ga", "Ga", "Ga", "O", "O", "O", "O", "Ga", "Ga", "Ga", "Ga", "O", "O", "O", "O", "O", "O", "O", "O", "Ga", "Ga", "Ga", "Ga", "O", "O", "Ga", "O", "O", "Ga", "Ga", "Ga", "O", "O", "O", "O", "O", "O", "O", "O", "Ti", "Ti", "Ti", "Ti", "O", "Se", "Se", "Se", "Se", "Ti", "Se", "Se", "Ti", "Ti", "Se", "Se", "Ti", "Ti", "Ti", "Se", "Se", "Ti", "Ti", "Se", "Se", "Se", "Se", "Ti", "Ti", "Se", "Se", "Ti", "Ti", "Ti", "Ti", "Se", "Se", "Ti", "Ti", "Se", "Se", "Se", "Se", "Ti", "Ti", "Se", "Se", "Ti", "Ti"], "cartesian_positions_angstrom": [[-0.167, -6.447, -15.79], [-1.788, -10.684, -16.153], [-3.328, -6.705, -16.328], [-0.41, -0.616, -16.289], [-1.913, -4.587, -16.076], [-4.772, -2.546, -16.005], [-4.966, -8.699, -16.008], [-3.533, -0.216, -15.338], [-1.888, -1.884, -14.594], [-1.791, -7.676, -14.358], [-5.721, -11.782, -14.017], [-4.656, -5.671, -13.931], [-2.863, -11.166, -13.165], [-1.45, -0.732, -12.358], [-3.175, -7.082, -12.292], [-0.061, -7.076, -12.36], [-4.441, -0.739, -12.196], [-5.962, -1.882, -11.825], [-4.654, -8.192, -11.806], [-2.989, -1.882, -11.764], [-1.607, -8.101, -11.646], [-3.064, -5.987, -10.818], [-0.039, -6.032, -10.833], [-1.474, -12.212, -10.637], [-4.557, -12.131, -10.625], [-6.06, -2.764, -10.174], [-3.021, -2.794, -10.126], [-4.581, -8.981, -10.092], [-1.496, -3.792, -10.06], [-4.55, -3.797, -10.054], [-1.538, -8.96, -10.028], [-0.023, -9.965, -9.951], [-3.056, -9.962, -9.933], [-1.532, -5.681, -9.567], [-4.579, -5.676, -9.563], [-3.004, -11.834, -9.45], [-0.007, -11.833, -9.425], [-4.567, -7.565, -8.89], [-6.064, -1.476, -8.827], [-1.529, -7.552, -8.825], [-3.034, -1.468, -8.825], [-3.046, -5.494, -8.208], [-0.0, -5.496, -8.21], [-4.553, -11.644, -8.108], [-1.517, -11.638, -8.098], [-3.038, -7.389, -7.42], [-0.005, -7.391, -7.42], [-4.555, -1.309, -7.396], [-1.517, -1.315, -7.39], [-1.521, -3.233, -7.208], [-6.076, -9.318, -7.19], [-4.555, -3.23, -7.203], [-3.039, -9.314, -7.183], [-6.076, -4.197, -6.817], [-3.039, -4.202, -6.811], [-4.557, -10.298, -6.792], [-1.52, -10.289, -6.782], [-4.56, -7.038, -6.294], [-3.036, -0.945, -6.279], [-1.52, -7.028, -6.28], [0.001, -0.946, -6.28], [-4.558, -10.772, -5.049], [-3.039, -4.654, -5.057], [-1.519, -10.775, -5.045], [-0.0, -4.65, -5.061], [-4.557, -7.505, -4.484], [-3.038, -1.377, -4.484], [-1.519, -7.505, -4.484], [0.0, -1.377, -4.484], [-4.557, -2.371, -4.196], [-3.038, -8.498, -4.196], [-1.519, -2.371, -4.196], [0.0, -8.498, -4.196], [-4.557, -4.28, -3.866], [-3.038, -10.408, -3.866], [-1.519, -4.28, -3.866], [0.0, -10.408, -3.866], [-4.557, -6.171, -3.178], [-3.038, -0.043, -3.178], [-1.519, -6.171, -3.178], [0.0, -0.043, -3.178], [-4.557, -10.242, -2.462], [-3.038, -4.115, -2.462], [-1.519, -10.242, -2.462], [0.0, -4.115, -2.462], [-4.557, -12.133, -1.775], [-3.038, -6.005, -1.775], [-1.519, -12.133, -1.775], [0.0, -6.005, -1.775], [-4.557, -1.787, -1.445], [-3.038, -7.915, -1.445], [-1.519, -1.787, -1.445], [0.0, -7.915, -1.445], [-4.557, -8.908, -1.156], [-3.038, -2.78, -1.156], [-1.519, -8.908, -1.156], [0.0, -2.78, -1.156], [-4.557, -5.652, -0.616], [-3.038, -11.78, -0.616], [-1.519, -5.652, -0.616], [0.0, -11.78, -0.616], [-4.557, -9.376, 0.616], [-3.038, -3.248, 0.616], [-1.519, -9.376, 0.616], [0.0, -3.248, 0.616], [-4.557, -6.119, 1.156], [-3.038, -12.247, 1.156], [-1.519, -6.119, 1.156], [0.0, -12.247, 1.156], [-4.557, -0.985, 1.445], [-3.038, -7.113, 1.445], [-1.519, -0.985, 1.445], [0.0, -7.113, 1.445], [-4.557, -2.894, 1.775], [-3.038, -9.022, 1.775], [-1.519, -2.894, 1.775], [0.0, -9.022, 1.775], [-4.557, -4.785, 2.462], [-3.038, -10.913, 2.462], [-1.519, -4.785, 2.462], [0.0, -10.913, 2.462], [-4.557, -8.857, 3.178], [-3.038, -2.729, 3.178], [-1.519, -8.857, 3.178], [0.0, -2.729, 3.178], [-4.557, -10.747, 3.866], [-3.038, -4.619, 3.866], [-1.519, -10.747, 3.866], [0.0, -4.619, 3.866], [-4.557, -0.401, 4.196], [-3.038, -6.529, 4.196], [-1.519, -0.401, 4.196], [0.0, -6.529, 4.196], [-4.557, -7.522, 4.484], [-3.038, -1.394, 4.484], [-1.519, -7.522, 4.484], [0.0, -1.394, 4.484], [-4.558, -4.24, 5.047], [-3.038, -10.383, 5.058], [-1.518, -4.245, 5.05], [-0.0, -10.383, 5.059], [-4.559, -7.992, 6.282], [-3.039, -1.827, 6.286], [-1.521, -7.987, 6.286], [0.002, -1.819, 6.295], [-4.556, -4.716, 6.787], [-1.518, -4.722, 6.793], [-3.036, -10.85, 6.804], [0.002, -10.849, 6.806], [-3.04, -5.698, 7.172], [-6.073, -5.698, 7.173], [-1.517, -11.81, 7.217], [-4.556, -11.81, 7.218], [-0.002, -7.619, 7.409], [-3.041, -7.619, 7.408], [-1.521, -1.47, 7.41], [-4.554, -1.471, 7.414], [-1.513, -3.377, 8.125], [-4.558, -3.384, 8.131], [-3.039, -9.537, 8.171], [-0.004, -9.537, 8.177], [-4.564, -7.463, 8.824], [-1.521, -7.458, 8.851], [-3.031, -1.314, 8.85], [-6.072, -1.319, 8.887], [-3.022, -3.206, 9.462], [-6.075, -3.208, 9.473], [-4.565, -9.364, 9.498], [-1.529, -9.35, 9.511], [-3.036, -5.082, 9.906], [-0.02, -5.074, 9.911], [-4.569, -6.048, 10.023], [-4.552, -11.231, 10.056], [-1.51, -11.221, 10.061], [-1.527, -6.082, 10.112], [-3.025, 0.004, 10.177], [-6.072, 0.014, 10.197], [-3.06, -8.985, 10.729], [-0.013, -8.987, 10.749], [-1.526, -2.944, 10.72], [-4.522, -2.925, 10.703], [-4.616, -6.796, 11.713], [-2.99, -0.902, 11.785], [-1.556, -6.862, 11.792], [-6.031, -0.896, 11.846], [-3.146, -7.988, 12.25], [0.007, -7.988, 12.26], [-1.39, -2.121, 12.34], [-4.51, -2.035, 12.281], [-4.619, -8.678, 13.303], [-5.906, -3.821, 13.485], [-1.687, -9.056, 13.912], [-2.885, -2.274, 14.359], [-5.605, -11.176, 14.573], [-4.037, -9.51, 14.998], [-2.616, -5.557, 15.879], [-5.405, -7.595, 16.002], [-1.044, -3.498, 15.669], [-4.012, -3.393, 16.437], [-2.536, -11.686, 16.125], [-5.711, -1.445, 16.176], [-0.856, -9.763, 16.335], [-4.02, -6.352, 18.028], [-4.0, -0.695, 17.788], [-2.248, -2.493, 17.944], [-2.697, -8.637, 17.77], [-1.018, -6.763, 17.573], [-0.983, -0.156, 18.115], [-5.804, -4.504, 17.836], [-5.252, -10.624, 17.96], [-2.307, -5.493, 19.693], [-2.706, -11.602, 19.788], [-0.956, -3.294, 20.076], [-1.017, -9.719, 19.388], [-5.745, -7.473, 19.683], [-5.39, -1.373, 19.802], [-4.029, -3.599, 19.401], [-4.05, -9.351, 19.975], [-3.993, -6.618, 21.249], [-4.027, -0.118, 21.938], [-2.716, -2.371, 21.582], [-2.302, -8.494, 21.544], [-0.951, -6.27, 21.86], [-1.032, -0.463, 21.37], [-5.32, -4.389, 21.597], [-5.732, -10.486, 21.568], [-2.696, -5.376, 23.408], [-2.271, -11.505, 23.554], [-0.994, -3.482, 23.229], [-0.993, -9.159, 23.632], [-5.309, -7.355, 23.413], [-5.754, -1.251, 23.416], [-4.012, -3.087, 23.687], [-3.996, -9.632, 23.209]]}, "structure_relaxed_in_r2scan": {"lattice_angstrom": [[-6.077, 0.0, 0.0], [0.0, -12.256, 0.0], [2.355, 0.344, 41.318]], "species": ["Ti", "Se", "Ti", "Ti", "Se", "Se", "Se", "Ti", "Se", "Se", "Se", "Se", "Se", "Ti", "Ti", "Ti", "Ti", "O", "O", "O", "O", "O", "O", "O", "O", "Ga", "Ga", "Ga", "O", "O", "Ga", "O", "O", "Ga", "Ga", "Ga", "Ga", "O", "O", "O", "O", "O", "O", "O", "O", "Ga", "Ga", "Ga", "Ga", "O", "O", "O", "O", "Ga", "Ga", "Ga", "Ga", "O", "O", "O", "O", "O", "O", "O", "O", "Ga", "Ga", "Ga", "Ga", "O", "O", "O", "O", "Ga", "Ga", "Ga", "Ga", "O", "O", "O", "O", "O", "O", "O", "O", "Ga", "Ga", "Ga", "Ga", "O", "O", "O", "O", "Ga", "Ga", "Ga", "Ga", "O", "O", "O", "O", "O", "O", "O", "O", "Ga", "Ga", "Ga", "Ga", "O", "O", "O", "O", "Ga", "Ga", "Ga", "Ga", "O", "O", "O", "O", "O", "O", "O", "O", "Ga", "Ga", "Ga", "Ga", "O", "O", "O", "O", "Ga", "Ga", "Ga", "Ga", "O", "O", "O", "O", "O", "O", "O", "O", "Ga", "Ga", "Ga", "Ga", "O", "O", "O", "O", "Ga", "Ga", "Ga", "Ga", "O", "O", "O", "O", "O", "O", "O", "O", "Ga", "Ga", "Ga", "Ga", "O", "O", "Ga", "O", "O", "Ga", "Ga", "Ga", "O", "O", "O", "O", "O", "O", "O", "O", "Ti", "Ti", "Ti", "Ti", "O", "Se", "Se", "Se", "Se", "Ti", "Se", "Se", "Ti", "Ti", "Se", "Se", "Ti", "Ti", "Ti", "Se", "Se", "Ti", "Ti", "Se", "Se", "Se", "Se", "Ti", "Ti", "Se", "Se", "Ti", "Ti", "Ti", "Ti", "Se", "Se", "Ti", "Ti", "Se", "Se", "Se", "Se", "Ti", "Ti", "Se", "Se", "Ti", "Ti"], "cartesian_positions_angstrom": [[-0.15, -6.459, -15.74], [-1.776, -10.739, -16.145], [-3.307, -6.803, -16.338], [-0.422, -0.681, -16.216], [-1.909, -4.655, -16.068], [-4.737, -2.546, -16.032], [-4.984, -8.707, -16.026], [-3.542, -0.18, -15.322], [-1.936, -1.917, -14.553], [-1.735, -7.719, -14.289], [-5.717, -11.781, -13.987], [-4.604, -5.695, -13.944], [-2.874, -11.111, -13.133], [-1.42, -0.686, -12.431], [-3.243, -7.03, -12.311], [-0.019, -7.048, -12.384], [-4.404, -0.735, -12.199], [-5.951, -1.854, -11.789], [-4.666, -8.243, -11.803], [-2.969, -1.881, -11.74], [-1.617, -8.023, -11.578], [-3.087, -5.962, -10.768], [-0.04, -5.99, -10.79], [-1.474, -12.196, -10.611], [-4.541, -12.12, -10.588], [-6.069, -2.746, -10.182], [-3.021, -2.777, -10.133], [-4.579, -8.977, -10.109], [-1.5, -3.773, -9.991], [-4.556, -3.758, -9.973], [-1.539, -8.942, -10.045], [-0.023, -9.94, -9.857], [-3.054, -9.936, -9.838], [-1.542, -5.687, -9.6], [-4.598, -5.657, -9.585], [-2.988, -11.824, -9.478], [-0.003, -11.827, -9.454], [-4.572, -7.566, -8.858], [-6.067, -1.475, -8.787], [-1.528, -7.55, -8.779], [-3.032, -1.466, -8.785], [-3.05, -5.49, -8.169], [0.002, -5.492, -8.17], [-4.558, -11.644, -8.072], [-1.517, -11.639, -8.064], [-3.042, -7.372, -7.434], [-0.008, -7.375, -7.432], [-4.554, -1.289, -7.408], [-1.516, -1.297, -7.402], [-1.52, -3.212, -7.118], [-6.078, -9.295, -7.095], [-4.554, -3.205, -7.11], [-3.042, -9.291, -7.09], [-6.074, -4.192, -6.817], [-3.039, -4.199, -6.812], [-4.559, -10.292, -6.794], [-1.522, -10.284, -6.785], [-4.561, -7.026, -6.268], [-3.035, -0.93, -6.251], [-1.523, -7.01, -6.252], [0.001, -0.932, -6.252], [-4.558, -10.758, -5.021], [-3.039, -4.636, -5.028], [-1.519, -10.759, -5.018], [0.001, -4.633, -5.031], [-4.557, -7.505, -4.484], [-3.038, -1.377, -4.484], [-1.519, -7.505, -4.484], [0.0, -1.377, -4.484], [-4.557, -2.371, -4.196], [-3.038, -8.498, -4.196], [-1.519, -2.371, -4.196], [0.0, -8.498, -4.196], [-4.557, -4.28, -3.866], [-3.038, -10.408, -3.866], [-1.519, -4.28, -3.866], [0.0, -10.408, -3.866], [-4.557, -6.171, -3.178], [-3.038, -0.043, -3.178], [-1.519, -6.171, -3.178], [0.0, -0.043, -3.178], [-4.557, -10.242, -2.462], [-3.038, -4.115, -2.462], [-1.519, -10.242, -2.462], [0.0, -4.115, -2.462], [-4.557, -12.133, -1.775], [-3.038, -6.005, -1.775], [-1.519, -12.133, -1.775], [0.0, -6.005, -1.775], [-4.557, -1.787, -1.445], [-3.038, -7.915, -1.445], [-1.519, -1.787, -1.445], [0.0, -7.915, -1.445], [-4.557, -8.908, -1.156], [-3.038, -2.78, -1.156], [-1.519, -8.908, -1.156], [0.0, -2.78, -1.156], [-4.557, -5.652, -0.616], [-3.038, -11.78, -0.616], [-1.519, -5.652, -0.616], [0.0, -11.78, -0.616], [-4.557, -9.376, 0.616], [-3.038, -3.248, 0.616], [-1.519, -9.376, 0.616], [0.0, -3.248, 0.616], [-4.557, -6.119, 1.156], [-3.038, -12.247, 1.156], [-1.519, -6.119, 1.156], [0.0, -12.247, 1.156], [-4.557, -0.985, 1.445], [-3.038, -7.113, 1.445], [-1.519, -0.985, 1.445], [0.0, -7.113, 1.445], [-4.557, -2.894, 1.775], [-3.038, -9.022, 1.775], [-1.519, -2.894, 1.775], [0.0, -9.022, 1.775], [-4.557, -4.785, 2.462], [-3.038, -10.913, 2.462], [-1.519, -4.785, 2.462], [0.0, -10.913, 2.462], [-4.557, -8.857, 3.178], [-3.038, -2.729, 3.178], [-1.519, -8.857, 3.178], [0.0, -2.729, 3.178], [-4.557, -10.747, 3.866], [-3.038, -4.619, 3.866], [-1.519, -10.747, 3.866], [0.0, -4.619, 3.866], [-4.557, -0.401, 4.196], [-3.038, -6.529, 4.196], [-1.519, -0.401, 4.196], [0.0, -6.529, 4.196], [-4.557, -7.522, 4.484], [-3.038, -1.394, 4.484], [-1.519, -7.522, 4.484], [0.0, -1.394, 4.484], [-4.558, -4.26, 5.02], [-3.038, -10.402, 5.03], [-1.519, -4.263, 5.024], [0.0, -10.4, 5.03], [-4.561, -8.009, 6.253], [-3.037, -1.846, 6.258], [-1.522, -8.01, 6.253], [0.002, -1.836, 6.267], [-4.56, -4.728, 6.788], [-1.521, -4.733, 6.795], [-3.039, -10.867, 6.801], [0.001, -10.865, 6.801], [-3.042, -5.728, 7.081], [-6.077, -5.73, 7.076], [-1.518, -11.841, 7.125], [-4.558, -11.844, 7.125], [-0.006, -7.645, 7.415], [-3.042, -7.645, 7.414], [-1.519, -1.496, 7.427], [-4.552, -1.501, 7.431], [-1.514, -3.392, 8.095], [-4.56, -3.396, 8.094], [-3.046, -9.548, 8.126], [-0.003, -9.547, 8.13], [-4.565, -7.472, 8.795], [-1.528, -7.48, 8.796], [-3.028, -1.333, 8.813], [-6.078, -1.332, 8.856], [-3.008, -3.216, 9.499], [-6.071, -3.231, 9.497], [-4.575, -9.397, 9.501], [-1.541, -9.374, 9.524], [-3.032, -5.115, 9.816], [-0.022, -5.122, 9.804], [-4.565, -6.058, 10.029], [-4.556, -11.272, 9.965], [-1.519, -11.256, 9.97], [-1.529, -6.106, 10.095], [-3.032, -0.025, 10.202], [-6.08, -0.001, 10.213], [-3.075, -9.037, 10.683], [-0.017, -9.022, 10.69], [-1.503, -3.013, 10.704], [-4.525, -2.982, 10.661], [-4.621, -6.746, 11.717], [-2.995, -0.964, 11.737], [-1.577, -6.918, 11.715], [-6.034, -0.893, 11.821], [-3.221, -8.03, 12.244], [0.032, -8.003, 12.239], [-1.301, -2.21, 12.389], [-4.547, -2.1, 12.293], [-4.65, -8.733, 13.3], [-5.792, -3.868, 13.557], [-1.722, -8.692, 14.065], [-2.848, -2.214, 14.338], [-5.709, -11.133, 14.512], [-4.075, -9.541, 14.988], [-2.599, -5.51, 15.954], [-5.309, -7.609, 16.065], [-1.05, -3.466, 15.657], [-4.023, -3.36, 16.395], [-2.57, -11.613, 16.123], [-5.71, -1.426, 16.178], [-0.854, -9.687, 16.318], [-4.035, -6.337, 18.091], [-3.988, -0.642, 17.764], [-2.273, -2.48, 17.914], [-2.641, -8.572, 17.848], [-0.957, -6.727, 17.542], [-0.982, -0.136, 18.092], [-5.779, -4.468, 17.854], [-5.282, -10.592, 17.978], [-2.284, -5.468, 19.706], [-2.679, -11.582, 19.785], [-0.957, -3.217, 20.087], [-1.009, -9.699, 19.42], [-5.752, -7.443, 19.716], [-5.378, -1.346, 19.766], [-4.019, -3.593, 19.401], [-4.036, -9.309, 19.967], [-3.983, -6.602, 21.222], [-4.033, -0.051, 21.902], [-2.736, -2.361, 21.577], [-2.317, -8.479, 21.573], [-0.946, -6.257, 21.893], [-1.016, -0.506, 21.354], [-5.329, -4.367, 21.585], [-5.744, -10.462, 21.562], [-2.679, -5.348, 23.413], [-2.29, -11.511, 23.542], [-0.997, -3.457, 23.193], [-0.99, -9.158, 23.645], [-5.293, -7.356, 23.411], [-5.704, -1.258, 23.376], [-4.019, -3.098, 23.714], [-3.997, -9.673, 23.196]]}}], "notes_on_the_results": {"notes": ["in cell 1 one or more of the contact's atoms have at least four O neighbours, as in their oxide, which the mixed layer's thickness can miss; the barrier is that of this reacted interface", "in cell 1 the two interfaces together hold much more O than the semiconductor's formula gives, as the search could add and remove atoms; a real contact with less O to draw on could have another barrier", "at electron barriers under 0.31 eV the Fermi level is inside r²SCAN's own conduction band, whose electrons may hold the barrier up", "a negative interface energy may mean that the two crystals gain by reacting, or may come from where a free chemical potential was put in its range. The barrier is that of the arrangements found, and another search could give a different one", "the search could add or remove atoms at the chemical potentials given, as if from a reservoir, and the interface energy includes what that gained; had the two crystals been their only source, with pure elements left over, the same cells would give −0.04 J/m², or less if those elements reacted in turn", "the valence edge is the highest level on the k-mesh, without spin–orbit coupling, so the gap and the hole barrier may be a little over this method's converged values"]}, "run_times": ["structure search with the learned potential PET-MAD, 2 runs (233 to 234 atoms): 1,594 to 1,607 s each on 16 vCPUs (AMD EPYC).", "r²SCAN relaxation (234 atoms): 709 s on 16 vCPUs (Intel Xeon).", "r²SCAN single point (234 atoms): 1,491 s on 16 vCPUs (Intel Xeon)."]}